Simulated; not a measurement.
{"formula": "Lu2O3", "space_group": "Ia-3", "property": "the elastic constants, and the bulk, shear and Young's moduli", "method": {"name": "small strains, starting from the crystal as relaxed in revPBE", "program": "our DFT code", "run_in": "revPBE", "as_run": ["Our DFT code strained the relaxed crystal, in revPBE."], "in_general": "The cell is strained slightly along each independent direction, its atoms are relaxed, and the elastic constants are read from the stresses, in the ground state's own method and magnetic order. The moduli are Hill's means for a dense polycrystal at 0 K. They say how a perfect crystal gives at first, and nothing of when it yields or breaks. Our DFT code, VASP or ABINIT gives the forces and stresses, and our own scripts fit the constants to them. Outside our DFT code they also relax the atoms, and they correct VASP's stress for its cutoff."}, "notes": ["Our DFT code strained the relaxed crystal, in revPBE."], "values": {"bulk_modulus_in_GPa": 140, "shear_modulus_in_GPa": 68, "Young's_modulus_in_GPa": 175}, "structure": {"cell": {"a": 10.514}, "sites": [["Lu", "8a", 0, 0, 0], ["Lu", "24d", 0.2832, 0, 0.25], ["O", "48e", 0.0975, 0.1416, 0.63]], "relaxed_in": "revPBE", "starting_structure": "a published one from the Crystallography Open Database, whose coordinates are uncertain"}, "notes_on_the_results": {"notes": ["Elastic constants in GPa (atoms relaxed under strains of about 1%): C₁₁ = 219, C₁₂ = 100, C₄₄ = 73.8.", "A polycrystal, by Hill's mean: bulk modulus 140 GPa, shear modulus 67.6 GPa, Young's modulus 175 GPa, Poisson's ratio 0.29."]}, "run_times": {"this_calculation": ["Our DFT code, revPBE relaxation in a fixed cell for the elastic constants, 3 runs (40 atoms, 32 k-points): from 25 s to 53 s (both of those: 4 steps) on 16 vCPUs, summing to 1.8 min."]}}